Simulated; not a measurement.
{"material": "amorphous Si₁₃Te₈₇", "family": "infrared chalcogenide glasses", "design": {"base": "Te", "second": "Si", "second_percent": 13, "third": null, "third_percent": 0, "fourth": null, "fourth_percent": 0}, "nominal_atomic_percent": {"Si": 13.0, "Te": 87.0}, "method": "One cell of this glass, which learned potentials quenched from the melt and DFT then relaxed. One cell's values scatter about the glass's. The melts were cooled under a load, which was chosen to bring six trial glasses near their measured densities. So fast a quench leaves more disorder than a real glass has, and the composition may really crystallise or unmix. VASP then calculated the cells in r²SCAN+rVV10 at one k-point, without spin. A cell counts as relaxed if no force is over 0.15 eV/Å. A learned potential proposes how the ions follow a strain or a field, and directions in which it slides are pinned. That can leave one cell's modulus a fifth too high. The moduli are Voigt's averages, an upper bound. Neighbours are counted within 0.4 Å of the sum of their covalent radii but not across four-membered rings, and their means are over the atoms. The mean bond length averages each kind of bond's median. The formation energy is from the elements' crystals and molecules, whose runs had their own cutoff and k-meshes, with no correction. The electrons' responses are plain r²SCAN's. The spectrum is of independent electrons on a finer mesh, with the empty bands raised by HSE06's shift. Tauc's line is fitted where α is 100,000 to 400,000 per cm. The index is at 1550 nm, from that spectrum alone. The index leaves out the defects' absorption, below the Tauc gap or under 0.25 eV in r²SCAN. A nearly gapless cell's index can be a fifth from the others'.", "check_against_measurements": {"summary": "Against measurements on chalcogenide films and glasses, this method's mean error, and its root-mean-square error in a change, were: density 3% low and 4% (32 cases, and 1 with no value); Young's modulus 14% low and 20% (32 cases); index 7% high and 11% (18 cases); dielectric constant κ 4% high and 24% (8 cases, and 2 with no value); Tauc gap 22% low and 29% (27 cases). Over amorphous materials of all sorts, they were 1% high and 2% for 50 bond lengths, and 1% high and 13% for 53 coordination numbers. Between like materials the Tauc gap did no better than predicting no change. There were too few cases to judge dielectric constant κ. No formation energy or thermal conductivity was compared.", "properties": {"density": {"bar": "met", "least_change_taken_as_resolved": "10%"}, "Young's modulus": {"bar": "missed, with an error in a change of 20%, against a bar of 13% and 44% for predicting no change", "least_change_taken_as_resolved": "22%"}, "refractive index": {"bar": "missed, with an error in a change of 11%, against a bar of 3.5% and 22% for predicting no change", "least_change_taken_as_resolved": "13%"}, "mean bond length": {"bar": "missed, with an error in a change of 2.7% among films, against a bar of 2% and 22% for predicting no change", "least_change_taken_as_resolved": "4%"}, "mean coordination number": {"bar": "missed, with an error in a change of 13% (15% among films), against a bar of 10% and 69% for predicting no change", "least_change_taken_as_resolved": "17%"}}, "failed": {"Tauc gap, between like materials": "an error in a change of 29%, against a bar of 9% and 24% for predicting no change"}}, "atoms_in_the_cell": {"Si": 13, "Te": 87}, "density_g_per_cm3": 5.177, "youngs_modulus_gpa": 15.105, "mean_coordination": 2.36, "mean_bond_length_angstrom": 2.696, "formation_energy_ev_per_atom": 0.082, "refractive_index": 4.628, "tauc_gap_ev": 0.342, "bulk_modulus_gpa": 13.318, "shear_modulus_gpa": 5.761, "hse06_gap_between_levels_at_gamma_ev": 0.391, "failures": ["It gave no response to a field. Its gap in r²SCAN is under 0.25 eV, which is too narrow for a finite field."], "structure_from_the_learned_potential": {"cubic_cell_side_angstrom": 15.23, "positions_angstrom": {"Si": [[10.211, 14.454, 8.411], [13.349, 13.183, 13.88], [4.904, 0.041, 3.708], [9.496, 9.994, 3.613], [0.195, 13.405, 1.545], [3.824, 6.521, 3.48], [3.436, 3.1, 2.183], [9.778, 2.689, 8.415], [7.655, 1.191, 10.731], [7.944, 1.663, 7.264], [13.843, 0.422, 4.054], [3.069, 12.177, 8.697], [7.621, 12.311, 2.674]], "Te": [[0.904, 4.881, 8.181], [7.249, 3.324, 14.066], [10.726, 0.809, 13.462], [3.133, 7.505, 11.004], [8.02, 6.073, 3.212], [12.767, 10.673, 13.852], [5.154, 4.994, 1.941], [1.458, 5.165, 13.769], [1.294, 4.421, 2.049], [5.133, 13.955, 5.863], [2.027, 12.406, 2.937], [12.94, 5.703, 11.392], [7.413, 5.322, 7.39], [6.911, 9.772, 11.671], [5.309, 7.617, 5.183], [12.862, 3.929, 5.682], [4.208, 13.503, 10.535], [9.908, 12.457, 3.719], [2.531, 8.285, 8.344], [3.154, 7.337, 14.47], [2.124, 13.704, 6.89], [1.963, 2.351, 8.19], [9.833, 7.042, 13.063], [7.428, 14.028, 0.824], [7.223, 3.007, 5.292], [2.996, 8.603, 2.334], [8.715, 14.648, 6.425], [10.223, 4.944, 7.327], [4.868, 10.561, 7.937], [15.088, 1.966, 13.608], [9.102, 3.266, 10.789], [5.907, 11.663, 4.421], [3.39, 1.903, 4.401], [4.36, 6.075, 7.41], [11.392, 8.889, 2.396], [9.413, 8.779, 5.847], [13.781, 13.376, 5.185], [4.572, 10.938, 14.656], [4.111, 13.817, 1.742], [12.692, 11.232, 10.963], [1.461, 9.498, 14.022], [6.519, 0.864, 12.959], [13.464, 4.356, 8.477], [11.379, 0.793, 3.778], [9.863, 11.17, 14.213], [3.524, 1.567, 0.189], [8.973, 14.242, 10.64], [1.921, 5.3, 4.613], [12.377, 8.441, 7.991], [11.569, 3.333, 2.754], [7.415, 9.821, 2.134], [15.022, 9.98, 4.982], [1.412, 0.47, 11.898], [10.65, 6.76, 4.041], [14.785, 8.252, 1.261], [13.646, 5.995, 2.482], [7.188, 0.94, 3.12], [7.194, 7.66, 13.503], [8.91, 5.629, 0.652], [4.563, 5.263, 10.431], [12.987, 4.729, 0.074], [3.076, 11.076, 12.139], [15.008, 2.252, 5.316], [12.708, 2.489, 12.265], [9.918, 6.805, 10.24], [9.684, 10.569, 11.439], [3.89, 3.73, 13.611], [12.878, 14.007, 11.546], [14.015, 7.567, 5.931], [2.519, 9.361, 5.074], [11.464, 12.275, 8.06], [2.858, 2.651, 10.825], [0.609, 13.102, 14.297], [9.739, 2.772, 0.082], [14.625, 13.939, 7.791], [6.697, 12.354, 9.234], [0.055, 0.64, 2.007], [7.464, 7.683, 9.298], [9.056, 10.65, 8.333], [13.923, 8.064, 10.264], [14.048, 7.051, 13.972], [6.933, 12.109, 13.776], [11.815, 1.161, 8.405], [1.206, 10.77, 9.643], [11.999, 14.353, 0.404], [5.994, 1.473, 8.862], [13.258, 12.257, 2.089]]}}, "structure_relaxed_by_dft": {"cubic_cell_side_angstrom": 15.436, "positions_angstrom": {"Si": [[10.248, 14.432, 8.496], [13.58, 13.775, 14.111], [4.952, 0.122, 3.48], [9.435, 10.037, 3.767], [0.195, 13.684, 1.509], [3.745, 6.78, 3.541], [3.489, 3.395, 2.069], [9.928, 2.484, 8.613], [7.588, 0.989, 10.757], [8.149, 1.569, 7.305], [14.13, 0.519, 4.164], [2.99, 12.289, 8.72], [7.632, 12.428, 2.674]], "Te": [[0.743, 5.517, 9.132], [7.149, 3.282, 13.97], [10.859, 0.715, 13.283], [4.149, 7.906, 11.114], [7.834, 5.995, 3.205], [13.119, 11.316, 14.797], [5.076, 5.444, 1.796], [1.393, 5.355, 13.957], [1.259, 4.55, 2.187], [5.075, 14.324, 5.686], [2.103, 12.751, 2.846], [13.186, 5.953, 11.868], [7.92, 5.222, 7.152], [7.49, 9.933, 11.907], [5.417, 7.762, 5.19], [13.515, 3.698, 6.313], [4.298, 13.458, 10.608], [9.961, 12.482, 3.687], [2.751, 8.04, 8.635], [2.926, 7.529, 14.837], [2.044, 13.915, 6.987], [2.351, 3.419, 8.245], [10.256, 7.189, 13.442], [7.578, 14.124, 0.777], [7.765, 2.999, 5.279], [2.669, 8.774, 2.402], [8.828, 14.733, 6.469], [10.619, 4.776, 7.714], [4.805, 10.81, 7.749], [14.924, 1.996, 13.143], [9.048, 3.046, 10.934], [5.845, 11.945, 4.38], [3.743, 2.165, 4.266], [4.324, 6.196, 7.243], [11.24, 8.778, 2.556], [9.49, 8.91, 6.071], [13.754, 13.625, 5.185], [4.67, 11.081, 14.779], [4.022, 14.213, 1.515], [13.435, 11.167, 11.609], [1.292, 9.624, 14.109], [6.368, 0.834, 12.974], [13.805, 3.895, 9.046], [11.679, 1.012, 4.048], [10.251, 11.499, 14.487], [3.515, 1.948, 15.432], [8.899, 14.218, 10.723], [2.021, 5.371, 4.748], [12.679, 8.419, 8.27], [11.522, 3.364, 2.592], [7.359, 9.917, 2.243], [14.965, 9.904, 5.07], [0.437, 0.526, 10.96], [10.478, 6.682, 4.189], [14.718, 8.216, 1.779], [13.608, 5.802, 2.783], [7.328, 0.75, 2.794], [7.628, 7.888, 13.807], [8.939, 5.583, 0.675], [5.738, 5.733, 10.76], [13.148, 4.749, 0.25], [2.994, 11.097, 12.296], [0.137, 2.019, 5.574], [12.484, 2.901, 12.323], [10.333, 6.443, 10.708], [10.555, 10.64, 11.795], [3.893, 4.13, 13.724], [12.857, 13.96, 11.721], [14.145, 7.491, 6.148], [2.257, 9.719, 5.125], [11.542, 12.292, 8.227], [2.767, 1.898, 10.501], [0.65, 13.667, 14.452], [9.521, 2.909, 0.14], [14.751, 13.973, 7.763], [6.644, 12.484, 9.227], [15.387, 0.709, 1.987], [7.784, 7.327, 9.65], [9.141, 10.807, 8.291], [14.394, 8.089, 10.421], [14.158, 7.236, 14.6], [6.969, 12.191, 13.735], [11.903, 0.881, 8.676], [1.131, 10.998, 9.786], [12.218, 15.379, 0.088], [6.082, 1.371, 8.775], [13.622, 12.262, 2.125]]}}, "run_times": ["melt and quench on a learned NEP in LAMMPS, and an anneal on PET-MAD-S 1.6, 6 runs (100 atoms): 871 to 1,377 s each on 4 vCPUs (AMD EPYC).", "r²SCAN+rVV10 relaxation in VASP, 6 runs (100 atoms): 1,173 to 4,879 s each on 16 vCPUs (AMD EPYC).", "r²SCAN response to a field in VASP, with no result, 3 runs: 126 to 134 s each on 16 vCPUs (AMD EPYC).", "r²SCAN+rVV10 elastic constants in VASP, 6 runs (100 atoms): 860 to 2,123 s each on 16 vCPUs (AMD EPYC, Intel Xeon).", "HSE06 levels in VASP, 4 runs (100 atoms): 212 to 363 s each on 16 vCPUs (AMD EPYC).", "r²SCAN optical spectrum in VASP, 4 runs (100 atoms): 506 to 1,250 s each on 16 vCPUs (AMD EPYC).", "r²SCAN response to a field in VASP (100 atoms): 4,413 s on 16 vCPUs (AMD EPYC).", "r²SCAN+rVV10 force constants in VASP (100 atoms): 816 s on 16 vCPUs (AMD EPYC)."]}